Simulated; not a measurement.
{"formula": "CsLi2BiI6", "space_group": "R-3", "property": "band gap", "method": {"name": "HSE06, without phonons or spin–orbit coupling, but for the values that name the coupling", "program": "dft", "known_error": "In our tests on 56 compounds of Tl, Pb or Bi, HSE06 without spin–orbit coupling missed the measured gap by 0.5 eV on average, and was usually too wide."}, "notes": ["HSE06's band edges were sought on its k-mesh, at points where the ground state's bands lie at or near their edges, and where its own levels pointed to a narrower gap. So a place that symmetry doesn't fix is usually taken from those bands, and is only rough.", "The change that spin–orbit coupling makes to the gap is from HSE06 made self-consistent with it.", "In our tests on 16 gaps under 4 eV, HSE06 with the coupling was 0.2 eV narrower than measured on average, and it can be 1 eV narrower in an ionic crystal.", "Coordinates of k are in the reciprocal axes of the conventional cell."], "values": {"band_gap_eV": 3.68, "gap_type": "indirect", "valence_top_at": "near k = (0.14, 0.09, 0.65)", "conduction_bottom_at": "zone-boundary point k = (0, 0, 1.5)", "least_direct_gap_eV": 3.78, "least_direct_gap_at": "near k = (0.16, 0.04, 1.16)", "band_gap_with_spin_orbit_eV": 2.52, "least_direct_gap_with_spin_orbit_eV": 2.62}, "structure": {"cell": {"a": 7.495, "c": 27.503}, "sites": [["Cs", "3a", 0, 0, 0], ["Li", "6c", 0, 0, 0.1666], ["Bi", "3b", 0, 0, 0.5], ["I", "18f", 0.0034, 0.3263, 0.7707]], "relaxed_in": "r²SCAN+rVV10", "starting_structure": "a calculated one from the Alexandria database"}, "ground_state": {"method": "r²SCAN+rVV10", "program": "dft", "energy_above_hull_meV_per_atom": 40, "band_gap_eV": 3.3, "band_gap_with_spin_orbit_eV": 2.16, "magnetic_order": "none"}, "notes_on_the_results": {"notes": ["At their nearest, the two edges' k-points lie 0.27 Å⁻¹ apart."]}, "run_times": {"this_property": ["HSE06 single point with band energies, 2 runs (10 atoms, 16 k-points): 31 s (bands at 4 k-points) and 39 s (bands at 6 k-points) on 16 vCPUs (Intel Xeon).", "HSE06+SOC single point with band energies (10 atoms, 16 k-points, bands at 4 k-points): 3.4 min on 32 vCPUs (Intel Xeon).", "Together these used 2.1 vCPU-hours."]}}